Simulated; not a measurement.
{"property": "segregation of a dopant, solute or vacancy to a planar fault", "host": "Cu", "host_structure": "fcc", "fault": "extrinsic stacking fault on (1 1 1)", "guest": "S on a site of Cu", "series": ["Guests on sites of Cu at the extrinsic stacking fault on (1 1 1) in fcc Cu"], "definition": "A segregation energy is that of the cell with the guest at a site, less that with it at the reference, 12.4 Å from the fault's middle. A negative one means that the fault binds the guest.", "method": "r²SCAN, with plane waves and PAW, in a fixed periodic cell of 156 sites, in which the faults lie 27 Å apart and the guest 8.8 Å from its images. The learned potential PET-MAD, which knows no charge, relaxed 15 starts, with the guest or its neighbours pushed off each site. r²SCAN relaxed every atom, from each ideal site, keeping each start's symmetry. The plane waves faded out smoothly about a cutoff of 450 eV, with Gaussian smearing of 0.2 eV, and energies are taken to zero width. It was relaxed on 4×4×1 k-points, and its energy is on 7×7×2. The DFT code's search for lower electronic states ran on each final structure, on the coarser mesh, and included magnetic ones. PBEsol and RPBE repeated the main sites as single points on r²SCAN's structures, at 360 and 360 eV. The structures were scaled by 0.997 for PBEsol and 1.027 for RPBE, which brings the pure host to that functional's own volume. There is no spin–orbit coupling, and no vibration or temperature. Neighbours are listed out to 3.08 Å, or to 1.22 times the nearest one's distance if that is more.", "known_errors": "No segregation energy has been checked directly. The changes that they imply in an intrinsic fault's energy missed their check against four measured alloys of Cu and Ag, with 5 to 10% of solute: all fell, as measured, but the median error was 75% (8 mJ/m²), and the three of Cu fell too far. Wider or longer cells, or denser k-meshes, moved the energies of ten substitutional solutes in nonmagnetic elemental metals by 0.005 eV (5%) on average, and at most by 0.02. Larger cells weren't tried in compounds. A search with three times the starts and no symmetry changed one of 13 cases drawn at random, none of them an interstitial, by over 0.01 eV. That was Ni in TiN, by 0.06, which can leave its site in several directions. A metal's expansion is an estimate, corrected by the finer mesh's stress and a guessed stiffness, and can differ by 0.05 Å from its relaxed structure's.", "segregation_energy_on_the_site_nearest_the_fault's_middle_eV": {"r2SCAN": -0.156, "PBEsol": -0.16, "RPBE": -0.121}, "agreement": "The methods agree on the sign. They span 0.039, or 27% of their mean size.", "sites": [{"height_ang": 0.0, "segregation_energy_eV": {"r2SCAN": -0.156, "PBEsol": -0.16, "RPBE": -0.121}, "r2SCAN": {"without_the_guest": {"stacking": "cubic", "neighbours_ang": "12 Cu at 2.529", "bader_charge_e": 0.0}, "neighbours_ang": "6 Cu at 2.557, 6 Cu at 2.568", "move_off_the_site_ang": 0.0, "bader_charge_e": -0.75, "segregation_on_the_coarser_mesh_eV": -0.14}}, {"height_ang": -2.07, "segregation_energy_eV": {"r2SCAN": -0.093, "PBEsol": -0.092, "RPBE": -0.075}, "r2SCAN": {"without_the_guest": {"stacking": "hexagonal", "neighbours_ang": "12 Cu at 2.530", "bader_charge_e": 0.0}, "neighbours_ang": "3 Cu at 2.555, 6 Cu at 2.561, 3 Cu at 2.570", "move_off_the_site_ang": 0.01, "bader_charge_e": -0.75, "segregation_on_the_coarser_mesh_eV": -0.075}}, {"height_ang": -4.14, "segregation_energy_eV": {"r2SCAN": -0.086}, "r2SCAN": {"without_the_guest": {"stacking": "cubic", "neighbours_ang": "9 Cu at 2.528, 3 Cu at 2.532", "bader_charge_e": 0.0}, "neighbours_ang": "3 Cu at 2.527, 6 Cu at 2.559, 3 Cu at 2.610", "move_off_the_site_ang": 0.06, "bader_charge_e": -0.75, "segregation_on_the_coarser_mesh_eV": -0.073}}, {"height_ang": -10.33, "segregation_energy_eV": {"r2SCAN": -0.001}, "r2SCAN": {"without_the_guest": {"stacking": "cubic", "neighbours_ang": "12 Cu at 2.528", "bader_charge_e": 0.0}, "neighbours_ang": "6 Cu at 2.559, 6 Cu at 2.567", "move_off_the_site_ang": 0.0, "bader_charge_e": -0.75, "segregation_on_the_coarser_mesh_eV": 0.004}}, {"height_ang": -12.39, "role": "the reference", "stands_at_eV": 0.0, "r2SCAN": {"without_the_guest": {"stacking": "cubic", "neighbours_ang": "12 Cu at 2.528", "bader_charge_e": 0.0}, "neighbours_ang": "6 Cu at 2.559, 6 Cu at 2.567", "move_off_the_site_ang": 0.0, "bader_charge_e": -0.75}}], "change_in_the_fault's_energy_for_each_percent_of_those_sites_mJ_per_m2": {"about": "It's an estimate for dilute guests spread at random, with no segregation. One part sums the energies on the 5 atomic planes of Cu nearest the fault, and is uncertain by about 0.7, from the reference alone. The other is from the fault's own stress, as each per cent changes the lattice by +0.118%, taken as alike along all axes.", "r2SCAN": -14.5, "its_parts": {"from_the_sites": -14.9, "from_the_lattice": 0.4}}, "relaxation_volume_at_the_reference_from_the_cell's_pressure_r2SCAN_ang3": 4.0, "clean_fault_r2SCAN": {"energy_mJ_per_m2": 52.7, "expansion_along_the_normal_ang": 0.01, "volume_for_each_site_ang3": 11.43}, "perfect_crystal_r2SCAN": {"space_group": "Fm-3m (225)", "unstrained_cell_to_which_the_indices_refer": {"a_ang": 3.576, "b_ang": 3.576, "c_ang": 3.576, "alpha": 90.0, "beta": 90.0, "gamma": 90.0}, "bulk_modulus_at_fixed_shape_and_sites_GPa": 162}, "structures_r2SCAN": {"about": "The atoms are those nearest the guest, in Å from it, with z along the fault's normal.", "cell_ang": [[7.585, -4.379, 0.0], [0.0, 8.759, 0.0], [0.0, 0.0, 26.848]], "at_a_height_of_0.0_ang": ["S 0.000 0.000 0.000", "Cu 1.279 2.215 0.000", "Cu 2.557 0.000 0.000", "Cu -1.279 -2.215 0.000", "Cu 1.279 -2.215 0.000", "Cu -2.557 0.000 0.000", "Cu -1.279 2.215 0.000", "Cu -1.278 -0.738 -2.102", "Cu 0.000 1.476 -2.102", "Cu -1.278 0.738 2.102", "Cu 1.278 -0.738 -2.102", "Cu 0.000 -1.476 2.102", "Cu 1.278 0.738 2.102", "Cu -2.543 -1.468 2.090", "Cu 2.543 1.468 -2.090", "Cu 2.543 -1.468 2.090", "Cu 0.000 -2.937 -2.090", "Cu 0.000 2.937 2.090", "Cu -2.543 1.468 -2.090", "Cu 0.000 0.000 -4.146", "Cu 0.000 0.000 4.146", "Cu 3.793 2.190 0.000", "Cu 0.000 4.379 0.000", "Cu 3.793 -2.190 0.000", "Cu 3.791 -0.726 -2.076", "Cu -2.524 -2.920 -2.076", "Cu 3.791 0.726 2.076", "Cu -1.266 3.646 -2.076", "Cu -2.524 2.920 2.076", "Cu -1.266 -3.646 2.076"], "at_the_reference": ["S 0.000 0.000 0.000", "Cu 1.279 2.216 0.002", "Cu 2.559 0.000 0.002", "Cu -1.279 -2.216 0.002", "Cu 1.279 -2.216 0.002", "Cu -2.559 0.000 0.002", "Cu -1.279 2.216 0.002", "Cu 1.279 0.738 -2.097", "Cu 0.000 -1.477 -2.097", "Cu -1.279 0.738 -2.097", "Cu -1.279 -0.738 2.101", "Cu 1.279 -0.738 2.101", "Cu 0.000 1.477 2.101", "Cu -2.544 -1.469 -2.085", "Cu 2.544 -1.469 -2.085", "Cu 0.000 2.937 -2.085", "Cu 2.544 1.469 2.088", "Cu 0.000 -2.937 2.088", "Cu -2.544 1.469 2.088", "Cu 3.793 2.190 0.001", "Cu 0.000 -4.379 0.001", "Cu -3.793 2.190 0.001", "Cu 2.524 2.920 -2.073", "Cu 3.791 0.726 -2.073", "Cu -1.267 -3.646 -2.073", "Cu 1.267 -3.646 -2.073", "Cu -3.791 0.726 -2.073", "Cu -2.524 2.920 -2.073", "Cu -3.790 -0.726 2.076", "Cu -2.524 -2.920 2.076"]}, "run_times": ["r²SCAN relaxation of the perfect crystal, in the DFT code (1 atoms): 12 s on 8 vCPUs (AMD EPYC).", "r²SCAN relaxation of a fault, with single points of it and of the perfect crystal, in the DFT code (13 atoms): 270 s on 16 vCPUs (AMD EPYC).", "a search of a guest's sites and forms on the learned potential PET-MAD (156 atoms): 49 s on 16 vCPUs (Intel Xeon).", "r²SCAN runs of the wide cell without a guest, in the DFT code, 2 runs (156 atoms): 111 to 492 s each on 16 vCPUs (Intel Xeon, Intel Xeon 6975P-C).", "r²SCAN relaxation and single point of a guest at one site, in the DFT code, 5 runs (156 atoms): 988 to 3,794 s each on 16 vCPUs (AMD EPYC 9R45, Intel Xeon, Intel Xeon 6975P-C).", "PBEsol search for the perfect crystal's volume, in the DFT code (1 atoms): 4 s on 8 vCPUs (AMD EPYC).", "PBEsol single points on r²SCAN's structures, in the DFT code, 3 runs (156 atoms): 373 to 1,477 s each on 16 vCPUs (AMD EPYC 9R45, Intel Xeon, Intel Xeon 6975P-C).", "RPBE search for the perfect crystal's volume, in the DFT code (1 atoms): 6 s on 8 vCPUs (AMD EPYC).", "RPBE single points on r²SCAN's structures, in the DFT code, 3 runs (156 atoms): 463 to 548 s each on 16 vCPUs (Intel Xeon, Intel Xeon 6975P-C)."]}